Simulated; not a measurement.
{"formula": "K6InBi3", "space_group": "P-1", "property": "Bader charges", "method": {"name": "r²SCAN+rVV10, with Bader's analysis of the density", "program": "our DFT code", "known_error": "In our tests on over 100 crystals, our DFT code's and VASP's mean charges of an element differed by 0.01 e in the median, and by about 0.3 e at most, in perchlorates, where our DFT code's match a calculation with all the electrons."}, "notes": ["A Bader charge is not an oxidation state: in a salt it's usually smaller, and in an alloy it also counts how the atoms share the space.", "Our own script averages the atoms' charges, and gives any maximum of the density on a bond between two like atoms of a non-metal or metalloid to those atoms.", "The values leave out spin–orbit coupling.", "The remaining notes are on the crystal's structure and ground state.", "The ground state's two gaps alone don't show whether spin–orbit coupling has inverted the bands.", "Without spin–orbit coupling, the gap in r²SCAN+rVV10 of a compound of Pb, Bi or Po can be far wider than the real one, as it is in PbTe and Bi₂Te₃.", "With spin–orbit coupling a gap in r²SCAN+rVV10 is usually too narrow, unless the bands are inverted, so it needn't be nearer the real one than the gap without."], "structure": {"cell": {"a": 9.64, "b": 9.628, "c": 10.802, "alpha": 82.47, "beta": 71.82, "gamma": 62.1}, "sites": [["K", "2i", 0.0463, 0.2019, 0.3807], ["K", "2i", 0.1537, 0.4637, 0.1104], ["K", "2i", 0.1735, 0.8131, 0.8969], ["K", "2i", 0.3457, 0.4929, 0.3793], ["K", "2i", 0.366, 0.8705, 0.4992], ["K", "2i", 0.4252, 0.8399, 0.1076], ["In", "2i", 0.2463, 0.1726, 0.7464], ["Bi", "2i", 0.0428, 0.8404, 0.2667], ["Bi", "2i", 0.2738, 0.4607, 0.7402], ["Bi", "2i", 0.4692, 0.1254, 0.2436]], "relaxed_in": "r²SCAN+rVV10", "starting_structure": "a guess, made by putting other elements into another crystal's structure, and relaxing or resizing it with learned potentials"}, "values": {"mean_charges_e": {"K": 0.73, "In": 0.16, "Bi": -1.51}, "mean_basin_volumes_Å3": {"K": 26.6, "In": 37.8, "Bi": 72.0}}, "ground_state": {"method": "r²SCAN+rVV10", "program": "our DFT code", "energy_above_hull_meV_per_atom": 0, "magnetic_order": "none"}, "run_times": {"this_property": ["Our DFT code, r²SCAN+rVV10 single point with Bader charges (20 atoms, 48 k-points): 32 s on 16 vCPUs (Intel Xeon)."]}}